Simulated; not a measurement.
{"formula": "Sr2Ga2S5", "space_group": "Pbca", "property": "spin–orbit splittings at the band edges", "method": {"name": "r²SCAN with spin–orbit coupling", "program": "dft", "known_error": "In our tests on 11 semiconductors with no atom heavier than tellurium, r²SCAN's split-off energies were typically 5% under the measured ones (in Carrier and Wei, arXiv:cond-mat/0403409), while its gaps are usually too narrow, and its spin splittings have had only one test against measurement (Sakano et al., arXiv:1205.3005)."}, "notes": ["The bands, and so the gap, were made self-consistent with spin–orbit coupling, with no atom moved.", "The crystal has an inversion, which with time reversal keeps every level twofold, so no band's spins are split.", "The remaining notes are on the crystal's structure and ground state.", "The gap in r²SCAN is typically 20 to 30% too narrow, by our tests."], "structure": {"cell": {"a": 11.202, "b": 12.569, "c": 12.065}, "sites": [["Sr", "8c", -0.0005, 0.1972, 0.0236], ["Sr", "8c", 0.2478, 0.191, 0.7455], ["Ga", "8c", 0.06, 0.5485, 0.2039], ["Ga", "8c", 0.2245, 0.0273, 0.4633], ["S", "8c", 0.0067, 0.7181, 0.2235], ["S", "8c", 0.0709, 0.5635, 0.8834], ["S", "8c", 0.0964, 0.0243, 0.8788], ["S", "8c", 0.2355, 0.2045, 0.4851], ["S", "8c", 0.2484, 0.0396, 0.1375]], "relaxed_in": "r²SCAN", "starting_structure": "a measured one from the Crystallography Open Database"}, "values": {"r²SCAN_gap_without_the_coupling_eV": 3.16, "r²SCAN_gap_with_the_coupling_eV": 3.15, "valence_top_at": "Γ", "conduction_bottom_at": "Γ", "valence_spin_splitting_meV": 0, "valence_spin_splitting_coefficient_α_eV_Å": 0, "conduction_spin_splitting_meV": 0, "conduction_spin_splitting_coefficient_α_eV_Å": 0}, "ground_state": {"method": "r²SCAN", "program": "dft", "energy_above_hull_meV_per_atom": 7, "magnetic_order": "none"}, "notes_on_the_results": {"notes": ["Without the coupling, neither edge is a threefold level that lies clear of the other bands, so no split-off energy is given."]}, "run_times": {"this_property": ["r²SCAN+SOC single point with band energies (72 atoms, 8 k-points, with a search for the band edges over many further k-points): 2.0 min on 16 vCPUs (AMD EPYC)."]}}